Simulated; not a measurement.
{"formula": "Zr6NiZn2", "space_group": "P-62m", "property": "orbital make-up of the electronic states", "method": {"name": "r²SCAN, with Löwdin's projections of the states", "program": "our DFT code", "known_error": "In our tests on 61 crystals, our DFT code and VASP agreed within 0.05 eV on a centre and 1 point on a share nine times in ten, but another choice of orbitals often changes a share by 10 to 60% of itself, and typically moves a centre by 0.1 eV, or by 0.3 for an early metal's d and 0.7 for a metal's p."}, "notes": ["Our DFT code projects the states on free atoms' orbitals, made orthogonal by Löwdin's method, and our own script averages over energy, so counts and shares are approximate.", "A shell's centre is the mean energy of the middle 80% of its filled states, over all its element's atoms, and its marks are the means around their 10% and 90% points. Its count includes its share of the bonds, so a formally empty shell has one too.", "In our tests against measurement (in arXiv:1505.05245 and arXiv:2007.11150), r²SCAN put the d states of Zn and Cd 1.6 to 3.2 eV too high.", "Energies are from the Fermi level, and states are counted down to −12 eV, or −17 for Zr 4d and Zn 3d. A shell may have gaps between its marks, so its centre is a mean and needn't be a level. Weight in a distant band can pull a mark far out, and the centre too.", "Densities of states are of both spins, and are converged to about 5%, except beside narrow peaks and in dips. Those at the Fermi level are averaged over about 0.1 eV, so beside a steep edge they take in its tail.", "The rest of the states lies in shells that aren't named, such as most elements' outer s, or in no orbital, as between the atoms. Most metals' empty p shells aren't projected on, so their neighbours' counts and shares take in part of that weight."], "caution": "The crystal's structure or ground state is in some doubt; see the notes after the results.", "values": {"filled_shells": {"Zr 4d": {"electrons_per_atom": 3.2, "centre_eV": -1.46, "lower_mark_eV": -3.7, "upper_mark_eV": -0.3}, "Ni 3d": {"electrons_per_atom": 8.7, "centre_eV": -2.71, "lower_mark_eV": -3.2, "upper_mark_eV": -1.5}, "Zn 3d": {"electrons_per_atom": 9.9, "centre_eV": -6.96, "lower_mark_eV": -7.0, "upper_mark_eV": -6.9}}, "states_at_the_fermi_level_per_eV_per_atom": 0.92, "mean_states_per_eV_per_atom_in_ranges_from_the_fermi_level": {"−1.5 to 0 eV": 1.12, "−0.3 to 0 eV": 1.19, "0 to 0.3 eV": 1.01, "0 to 1.5 eV": 0.88}, "shares_at_the_fermi_level_percent": {"Zr 4d": 76, "Ni 3d": 3, "Zn 3d": 1, "the rest": 20}, "states_at_the_fermi_level_per_eV_per_atom_of_its_element": {"Zr 4d": 1.05, "Ni 3d": 0.27, "Zn 3d": 0.023}}, "structure": {"cell": {"a": 7.877, "c": 3.317}, "sites": [["Zr", "3f", 0.403, 0, 0], ["Zr", "3g", 0.7462, 0, 0.5], ["Ni", "1a", 0, 0, 0], ["Zn", "2d", "1/3", "2/3", 0.5]], "relaxed_in": "r²SCAN", "starting_structure": "a calculated one from the Alexandria database"}, "ground_state": {"method": "r²SCAN", "program": "our DFT code", "energy_above_hull_meV_per_atom": 21, "magnetic_order": "ferromagnetic", "kind_of_order_is_decided_in_this_method": false}, "notes_on_the_results": {"notes": ["Within 1.5 eV of the Fermi level the density of states, per eV and atom and averaged over about 0.1 eV, is highest (1.48) at −1.00 eV. It stays above half of that from −1.38 to +0.78 eV. Within 1.5 eV of the Fermi level it is lowest (0.48) at the lower end of that range.", "The remaining notes are on the crystal's structure and ground state.", "The magnetic order is undecided, since the lowest states are too close to rank with confidence. DFT often gives a metal weak moments that the real one lacks, so this one's may not be real."]}, "run_times": {"this_property": ["Our DFT code, r²SCAN single point with density of states (9 atoms, 275 k-points, 2,000-point k-mesh for the density of states, spin-polarised): 59 s on 16 vCPUs (AMD EPYC)."]}}